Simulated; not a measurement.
{"what": "The passage of one Li atom through graphene with a 21.8° tilt boundary of pentagons and heptagons.", "series": ["Metals through graphene with a 21.8° tilt boundary of pentagons and heptagons (the metal changes)", "Li through openings in graphene (the opening changes)"], "method": "Plane-wave PAW DFT in our DFT code, with a smooth cutoff about 390 eV, Gaussian smearing of 0.05 eV, a dipole correction and a search for lower electronic states at each minimum and top. Structures, and every value that names no other method, are from r²SCAN+rVV10 on a shifted 2×2 k-mesh, at its own lattice constant. The values of HSE06+rVV10, rev-vdW-DF2, RPBE are single points at those structures, and not their own minima or saddles. HSE06's rVV10 has our DFT code's own fitted damping. RPBE has no dispersion. Each value under energies includes the change that r²SCAN+rVV10 gave on a shifted 4×4 k-mesh. The periodic cell is neutral, with one guest, and the sheet free-standing, with no substrate, metal film or field. Energies are static, with no zero-point or thermal terms, and with collinear spin and no spin–orbit coupling.", "search": "The learned potential PET-MAD-S 1.6 proposed the structures: it dropped the atom on up to ten spots of each face (or of one, where they're alike) and put it at 16 random places in the sheet, all within 2.3 Å of the defect's middle, and relaxed 11 ways through, of which 1 had its minima relaxed in DFT. The minima and tops given here were then relaxed in r²SCAN+rVV10, with every atom free and the cell fixed, the tops by a climbing elastic band. The atom was also dropped into the widest channel in r²SCAN+rVV10 itself. The path is the lowest over all those hops, which may be joined through copies by symmetry. Hops that looked far lower than the highest weren't climbed. No path was tried on which the atom stays behind in place of one of the sheet's, so a lower route may exist. The landings and the path were chosen on the coarser k-mesh. In choosing the deepest minimum, two more within 0.15 eV of the lowest were also compared on the finer one.", "lab_check": "The barriers are unchecked, as we found no measured one for a metal's passage through a known opening. Against related measurements, mostly on supported sheets or bulk crystals, r²SCAN+rVV10 missed two of our marks. Taking a top under the free atom's energy plus 0.3 eV as passable, it gave 4 of 5 reported outcomes (3 of them inferred with DFT's help), but not the only one that was blocked, Au at bilayer silica. For K on graphene it gave a binding 46% (0.46 eV) stronger, and a height just over 7% lower, than those on graphite, against marks of 25% and 7%. It met our marks on 6 bond lengths in graphene's holes (1.2% off on average; 4 are EXAFS fits of N-doped carbon powders) and on adatoms' sites and magnetism (5 of 6 right, but not Co's site).", "known_errors": "The search can miss a lower path or minimum. A second one, with other random starts and twice the effort, moved 5 of 58 random cases' barriers by over 0.1 eV: one down by 0.4 eV (53%), and four up by 8 to 14%. Another learned potential led DFT to a barrier over 0.1 eV lower in 2 of 27 (by 4 to 5%), and to such a deeper minimum in 1 of 28 (by 7% of its binding). Cells about twice as large moved 10 barriers by 0.05 eV on average (1.5% of their mean, but 45% of the smallest), and their binding energies by up to 7%, though the cases that depend most on the k-mesh weren't among them. In 4 cases VASP, on the same structures, differed by up to 0.02 eV in the barrier (at most 8%) and up to 0.13 eV in the binding energy (29% of that one).", "definitions": "A minimum counts if the guest has pulled none of the sheet's atoms from its place and lies within 3.1 Å of the defect's axis, or else only where no other was found. A landing is the lowest such one that an atom dropped from that side relaxed into, which can lie within the sheet, or at which the proposed paths stopped at over 0.5 Å from the middle on that side, if the way from there has the same top. A barrier is the path's top over that landing, so it leaves out the energy to get away again afterwards. The binding energy is the free atom's and the empty sheet's, less that of the deepest minimum that counts, which needn't lie on the path. A height is over the sheet's middle plane, as that lies about the atom. The solid metal is bcc Li.", "empty_sheet": {"cell": "C96", "unstrained_lattice_constant_A": 2.455, "faces_are_alike": true, "widest_straight_channel_radius_to_the_nuclei_A": 1.54, "buckling_A": 0.11, "cell_moment_muB": {"r²SCAN+rVV10": 0.0, "HSE06+rVV10": 0.0, "rev-vdW-DF2": 0.0, "RPBE": 0.0}, "work_function_of_the_upper_face_eV": 4.41, "about": "The cell holds two opposed boundaries, 9.7 Å apart, and its sides were relaxed before the guest came."}, "free_atom_moment_muB": {"r²SCAN+rVV10": 1.0, "HSE06+rVV10": 1.0, "rev-vdW-DF2": 1.0, "RPBE": 1.0}, "energies": {"barrier_from_above_eV": {"r²SCAN+rVV10": 3.41, "HSE06+rVV10": 3.43, "rev-vdW-DF2": 3.43, "RPBE": 3.5}, "binding_energy_eV": {"r²SCAN+rVV10": 1.84, "HSE06+rVV10": 1.87, "rev-vdW-DF2": 1.74, "RPBE": 1.47}, "top_over_the_free_atom_eV": {"r²SCAN+rVV10": 1.56, "HSE06+rVV10": 1.56, "rev-vdW-DF2": 1.69, "RPBE": 2.03}, "deepest_minimum_over_the_solid_metal_eV": {"r²SCAN+rVV10": -0.22}, "top_over_the_solid_metal_eV": {"r²SCAN+rVV10": 3.18}, "deepest_minimum_over_an_adatom_on_the_perfect_sheet_eV": {"r²SCAN+rVV10": -0.46, "HSE06+rVV10": -0.54, "rev-vdW-DF2": -0.43, "RPBE": -0.44}, "top_over_an_adatom_on_the_perfect_sheet_eV": {"r²SCAN+rVV10": 2.95, "HSE06+rVV10": 2.89, "rev-vdW-DF2": 3.0, "RPBE": 3.06}}, "agreement": {"barrier_from_above": "The 4 functionals span 0.09 eV (3% of r²SCAN+rVV10's value), and agree on the sign.", "binding_energy": "The 4 functionals span 0.40 eV (22% of r²SCAN+rVV10's value), and agree on the sign.", "top_over_the_free_atom": "The 4 functionals span 0.47 eV (30% of r²SCAN+rVV10's value), and agree on the sign."}, "rates": {"about": "log₁₀ of the passages a second of an atom at the upper landing, by Arrhenius's law with an assumed, and not calculated, attempt frequency of 10¹³ per second. It leaves out getting away on the far side, and the atom's leaving by easier ways.", "at_100_C": {"r²SCAN+rVV10": -33.1, "HSE06+rVV10": -33.3, "rev-vdW-DF2": -33.3, "RPBE": -34.3, "spread_in_decades": 1.2}, "at_400_C": {"r²SCAN+rVV10": -12.5, "HSE06+rVV10": -12.7, "rev-vdW-DF2": -12.7, "RPBE": -13.2, "spread_in_decades": 0.7}}, "landing_from_above": {"height_A": 1.83, "nearest_neighbours_A": {"C": [2.16, 2.16, 2.17, 2.17, 2.2]}, "guest_hirshfeld_moment_muB": 0.0, "guest_bader_charge_e": 0.91, "largest_move_of_a_sheet_atom_A": 0.05, "cell_moment_muB": {"r²SCAN+rVV10": 0.54, "HSE06+rVV10": 0.96, "rev-vdW-DF2": 0.0, "RPBE": 0.0}, "about_the_moments": "On so coarse a k-mesh a hybrid can give a sheet with little or no gap a false moment.", "work_function_of_the_upper_face_eV": 3.61}, "top_of_the_path": {"height_A": -0.02, "nearest_neighbours_A": {"C": [1.64, 1.67, 1.67, 1.75, 1.76, 1.8, 1.8]}, "guest_hirshfeld_moment_muB": 0.0, "guest_bader_charge_e": 0.83, "largest_move_of_a_sheet_atom_A": 0.36, "cell_moment_muB": {"r²SCAN+rVV10": 0.68, "HSE06+rVV10": 0.98, "rev-vdW-DF2": 0.0, "RPBE": 0.0}, "about_the_moments": "On the finer k-mesh r²SCAN+rVV10 gives the cell 0.34 μB, so these moments, and the splitting of any levels, come partly from the coarser one.", "work_function_of_the_upper_face_eV": 4.16, "energy_of_bending_the_sheet_alone_eV": 0.72}, "path": {"about": "From above to below, in r²SCAN+rVV10, without the finer mesh. Energies count from the landing from above, and the images' include the smearing's entropy.", "steps": [{"minimum_eV": 0.0, "height_A": 1.83, "nearest_neighbours_A": {"C": [2.16, 2.16, 2.17, 2.17, 2.2]}}, {"hop": "not climbed, as it looked far lower than the highest"}, {"minimum_eV": 0.02, "height_A": 1.58, "nearest_neighbours_A": {"C": [2.22, 2.22, 2.27, 2.35, 2.36, 2.37, 2.37]}}, {"hop": "climbed", "top_eV": 3.41, "images_height_A": [1.58, 1.01, -0.02, -0.9, -1.59, -1.58], "images_eV": [0.02, 0.7, 3.41, 1.07, 0.02, 0.02], "images_cell_moment_muB": [0.6, 0.6, 0.7, 0.7, 0.6, 0.6]}, {"minimum_eV": 0.02, "height_A": -1.58, "nearest_neighbours_A": {"C": [2.22, 2.22, 2.27, 2.35, 2.36, 2.37, 2.37]}}, {"hop": "not climbed, as it looked far lower than the highest"}, {"minimum_eV": 0.0, "height_A": -1.83, "nearest_neighbours_A": {"C": [2.16, 2.16, 2.17, 2.17, 2.2]}}], "crosses_this_far_from_the_axis_A": 0.0}, "structures": {"about": "Cartesian positions in Å, from r²SCAN+rVV10, of the guest and of 24 of the sheet's atoms about its way.", "cell": [[13.051, 0.0, 0.0], [0.0, 19.346, 0.0], [0.0, 0.0, 14.0]], "empty": ["C -3.27 2.38 0.04", "C -2.78 1.10 0.05", "C -1.43 0.72 0.05", "C 0.95 1.38 0.04", "C -0.44 1.71 0.04", "C 1.84 2.52 0.03", "C 1.38 3.87 0.01", "C -0.92 3.08 0.02", "C 3.74 -1.10 0.05", "C 3.26 2.38 0.04", "C 3.26 -2.38 0.04", "C -2.31 -3.41 0.02", "C 2.89 0.00 0.06", "C 1.50 0.00 0.05", "C 3.74 1.10 0.05", "C 1.84 -2.52 0.03", "C -0.44 -1.71 0.04", "C 0.95 -1.38 0.04", "C -0.92 -3.08 0.02", "C 1.38 -3.87 0.01", "C -1.43 -0.72 0.05", "C -3.64 0.00 0.06", "C -2.78 -1.10 0.05", "C -3.27 -2.38 0.04"], "landing_from_above": ["Li -2.38 -0.02 1.91", "C -3.27 2.39 0.09", "C -2.79 1.11 0.11", "C -1.43 0.72 0.10", "C 0.95 1.39 0.08", "C -0.43 1.72 0.08", "C 1.84 2.52 0.07", "C 1.38 3.87 0.05", "C -0.91 3.09 0.06", "C 3.74 -1.11 0.08", "C 3.26 2.38 0.08", "C 3.26 -2.38 0.04", "C -2.32 -3.41 0.01", "C 2.89 0.00 0.10", "C 1.50 0.00 0.08", "C 3.74 1.11 0.10", "C 1.84 -2.52 0.03", "C -0.43 -1.72 0.05", "C 0.95 -1.39 0.05", "C -0.91 -3.08 0.02", "C 1.38 -3.87 -0.01", "C -1.43 -0.72 0.09", "C -3.64 0.00 0.10", "C -2.79 -1.11 0.08", "C -3.27 -2.39 0.04"], "top_of_the_path": ["Li -0.03 0.00 -0.19", "C -3.29 2.40 -0.18", "C -2.84 1.12 -0.29", "C -1.52 0.75 -0.30", "C 0.99 1.43 -0.12", "C -0.46 1.74 -0.19", "C 1.87 2.55 -0.06", "C 1.39 3.88 -0.04", "C -0.93 3.10 -0.13", "C 3.78 -1.12 -0.03", "C 3.28 2.39 -0.03", "C 3.28 -2.39 -0.03", "C -2.33 -3.42 -0.12", "C 2.96 0.00 -0.05", "C 1.61 0.00 -0.10", "C 3.78 1.12 -0.03", "C 1.86 -2.55 -0.06", "C -0.47 -1.74 -0.19", "C 0.99 -1.43 -0.12", "C -0.93 -3.10 -0.13", "C 1.39 -3.88 -0.04", "C -1.52 -0.75 -0.30", "C -3.68 0.00 -0.28", "C -2.84 -1.12 -0.29", "C -3.29 -2.40 -0.18"]}, "run_times": ["relaxation with r²SCAN+rVV10 in our DFT code (2 atoms): 4 s on 8 vCPUs (AMD EPYC).", "starting structures, relaxed by the learned potential PET-MAD-S 1.6 (96 atoms): 95 s on 4 vCPUs (AMD EPYC).", "relaxation with r²SCAN+rVV10 in our DFT code (96 atoms): 37 s on 16 vCPUs (AMD EPYC).", "r²SCAN+rVV10 relaxations in our DFT code, with searches for lower electronic states, 6 runs (96 to 97 atoms): 43 to 417 s each on 16 vCPUs (AMD EPYC, Intel Xeon).", "a search for resting places and paths, by the learned potential PET-MAD-S 1.6 (97 atoms): 564 s on 8 vCPUs (AMD EPYC).", "r²SCAN+rVV10 climbing elastic band in our DFT code, with a search for lower electronic states at its top (97 atoms): 1,513 s on 16 vCPUs (AMD EPYC).", "single points in our DFT code, with searches for lower electronic states, by r²SCAN+rVV10, rev-vdW-DF2, RPBE, 6 runs (1 to 97 atoms): 26 to 1,109 s each on 16 vCPUs (AMD EPYC, Intel Xeon, Intel Xeon 6975P-C, Intel Xeon Platinum 8259CL).", "HSE06+rVV10 single point in our DFT code, started from r²SCAN+rVV10's, with searches for lower electronic states, 4 runs (1 to 97 atoms): 13 to 39 s each on one H200.", "single points in our DFT code, with searches for lower electronic states, by r²SCAN+rVV10 (96 atoms): 64 s on 16 vCPUs (AMD EPYC).", "r²SCAN+rVV10 relaxation of the solid metal in our DFT code (1 atoms): 7 s on 8 vCPUs (AMD EPYC)."]}